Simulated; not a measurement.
{"material": "amorphous Ti₀.₆Ge₀.₄O₂ on GaN", "family": "amorphous insulators on GaN and silicon carbide", "design": {"channel": "GaN", "host": "Ti", "guest": "Ge", "share": 0.4, "nitrogen": 0}, "what": "one periodic stack of amorphous Ti₀.₆Ge₀.₄O₂ and GaN(0001), with two interfaces", "formula": "Ga120Ti23Ge15H18N120O85", "method": "Quenched from the melt with the learned potential PET-MAD, and partly relaxed in r²SCAN with the channel's inner planes held. The barriers use this stack's line-up, HSE06 edges for the channel, and dielectric-dependent PBE0 edges for the vibrating glass. The channel is two mirrored halves, whose backs are capped with hydrogen and face each other across a gap.", "check_against_measurements": {"summary": "Barriers for holes were compared with 18 photoemission values from three groups, mostly of simple oxides on GaN. A change of insulator within one group's values was 0.63 eV off, against 1.03 eV for predicting no change, but among the metal oxides alone it was hardly better than predicting no change. Barriers for electrons failed the same check (1.6 eV off, no better than no change), and oxynitrides, the interface's own dipole and the other properties are unchecked.", "properties": {"barrier for holes": {"bar": "missed, with an error in a change of 0.63 eV, where 0.5 was allowed and predicting no change gives 1.03", "least_change_taken_as_resolved": "0.65 eV"}}, "failed": {"barrier for electrons": "an error in a change of 1.63 eV, against a bar of 0.50 and 1.60 for predicting no change"}}, "known_limit": "Against 12 measured cases on GaN and SiC, ten of this method's conduction edges were within about 0.8 eV, as often high as low. MgO's was about 3 eV too low, and that of an oxide of Al and Ti 1.5 eV too high. So a change in the barrier for electrons between insulators was no better than predicting none.", "caveats": ["By our own rule, a cell is partly crystallised if its cations' strongest Bragg peak is over half a perfect crystal's. Glassy ones have 0.15 to 0.4 of it, and some lie between.", "The hybrid's gaps of these glasses can miss those of real films by about 2 eV either way. Silica's is 9.9 eV against a measured 8.9 (Afanas'ev and Stesmans, 2000), and MgO's barriers on GaN are 2.3 eV for holes and 0.1 for electrons, against a measured 1.2 and 2.8 (Supardan and colleagues, 2019)."], "against_photoemission": "This very pair wasn't compared. In the check's TiO₂ on GaN, the insulator's conduction edge over the channel's valence edge is 0.53 eV above one group's measured value, and the barrier for holes is 0.34 eV above one group's measured value. This design may miss by another amount.", "quench_ps": 13.8, "partly_crystallised": false, "strongest_bragg_peak_of_the_cations": 0.2, "barriers_ev": {"electrons": 1.244, "holes": 1.526}, "r2scan_gap_at_one_k_point_ev": 2.267, "largest_force_left_ev_angstrom": 0.067, "structure_from_learned_potential": {"lattice_angstrom": [[9.567, 5.524, 0.0], [-9.567, 5.524, 0.0], [0.0, 0.0, 48.208]], "sites_fractional": [["Ga", 0.9973, 0.5019, 0.5819], ["Ga", 0.1643, 0.8389, 0.5834], ["Ga", 0.9907, 0.9942, 0.5806], ["Ga", 0.1656, 0.3393, 0.5829], ["Ga", 0.3348, 0.6678, 0.5827], ["Ga", 0.3349, 0.1676, 0.5823], ["Ga", 0.495, 0.4962, 0.5833], ["Ga", 0.6655, 0.8386, 0.5816], ["Ga", 0.497, 0.9992, 0.5799], ["Ga", 0.6654, 0.3356, 0.5808], ["Ga", 0.8313, 0.6674, 0.5806], ["Ga", 0.8365, 0.1686, 0.5793], ["N", 0.1664, 0.6708, 0.5707], ["N", 0.3305, 0.0012, 0.5682], ["N", 0.1636, 0.1665, 0.5714], ["N", 0.3325, 0.5008, 0.5688], ["N", 0.4983, 0.8338, 0.5676], ["N", 0.4975, 0.3323, 0.5679], ["N", 0.662, 0.6675, 0.5702], ["N", 0.8296, 0.001, 0.5665], ["N", 0.6665, 0.1675, 0.5692], ["N", 0.8317, 0.5007, 0.5677], ["N", 0.9992, 0.8327, 0.5677], ["N", 0.9999, 0.3377, 0.5676], ["Ga", 0.167, 0.6677, 0.5291], ["Ga", 0.3323, 1.0, 0.528], ["Ga", 0.1666, 0.1671, 0.5291], ["Ga", 0.3335, 0.5003, 0.5286], ["Ga", 0.4997, 0.8329, 0.5278], ["Ga", 0.4995, 0.3333, 0.528], ["Ga", 0.6655, 0.6665, 0.5288], ["Ga", 0.8325, 0.9996, 0.5271], ["Ga", 0.6667, 0.1669, 0.528], ["Ga", 0.8335, 0.4999, 0.5278], ["Ga", 0.0005, 0.8331, 0.5278], ["Ga", 0.0006, 0.3345, 0.5278], ["N", 0.0, 0.5, 0.5149], ["N", 0.1667, 0.8333, 0.5149], ["N", 0.0, 0.0, 0.5149], ["N", 0.1667, 0.3333, 0.5149], ["N", 0.3333, 0.6667, 0.5149], ["N", 0.3333, 0.1667, 0.5149], ["N", 0.5, 0.5, 0.5149], ["N", 0.6667, 0.8333, 0.5149], ["N", 0.5, 0.0, 0.5149], ["N", 0.6667, 0.3333, 0.5149], ["N", 0.8333, 0.6667, 0.5149], ["N", 0.8333, 0.1667, 0.5149], ["Ga", 0.0, 0.5, 0.4743], ["Ga", 0.1667, 0.8333, 0.4743], ["Ga", 0.0, 0.0, 0.4743], ["Ga", 0.1667, 0.3333, 0.4743], ["Ga", 0.3333, 0.6667, 0.4743], ["Ga", 0.3333, 0.1667, 0.4743], ["Ga", 0.5, 0.5, 0.4743], ["Ga", 0.6667, 0.8333, 0.4743], ["Ga", 0.5, 0.0, 0.4743], ["Ga", 0.6667, 0.3333, 0.4743], ["Ga", 0.8333, 0.6667, 0.4743], ["Ga", 0.8333, 0.1667, 0.4743], ["N", 0.1667, 0.6667, 0.461], ["N", 0.3333, 1.0, 0.461], ["N", 0.1667, 0.1667, 0.461], ["N", 0.3333, 0.5, 0.461], ["N", 0.5, 0.8333, 0.461], ["N", 0.5, 0.3333, 0.461], ["N", 0.6667, 0.6667, 0.461], ["N", 0.8333, 1.0, 0.461], ["N", 0.6667, 0.1667, 0.461], ["N", 0.8333, 0.5, 0.461], ["N", 0.0, 0.8333, 0.461], ["N", 1.0, 0.3333, 0.461], ["Ga", 0.1667, 0.6667, 0.4204], ["Ga", 0.3333, 1.0, 0.4204], ["Ga", 0.1667, 0.1667, 0.4204], ["Ga", 0.3333, 0.5, 0.4204], ["Ga", 0.5, 0.8333, 0.4204], ["Ga", 0.5, 0.3333, 0.4204], ["Ga", 0.6667, 0.6667, 0.4204], ["Ga", 0.8333, 1.0, 0.4204], ["Ga", 0.6667, 0.1667, 0.4204], ["Ga", 0.8333, 0.5, 0.4204], ["Ga", 0.0, 0.8333, 0.4204], ["Ga", 1.0, 0.3333, 0.4204], ["N", 0.0, 0.5, 0.4071], ["N", 0.1667, 0.8333, 0.4071], ["N", 0.0, 0.0, 0.4071], ["N", 0.1667, 0.3333, 0.4071], ["N", 0.3333, 0.6667, 0.4071], ["N", 0.3333, 0.1667, 0.4071], ["N", 0.5, 0.5, 0.4071], ["N", 0.6667, 0.8333, 0.4071], ["N", 0.5, 0.0, 0.4071], ["N", 0.6667, 0.3333, 0.4071], ["N", 0.8333, 0.6667, 0.4071], ["N", 0.8333, 0.1667, 0.4071], ["Ga", 0.0, 0.5, 0.3665], ["Ga", 0.1667, 0.8333, 0.3665], ["Ga", 0.0, 0.0, 0.3665], ["Ga", 0.1667, 0.3333, 0.3665], ["Ga", 0.3333, 0.6667, 0.3665], ["Ga", 0.3333, 0.1667, 0.3665], ["Ga", 0.5, 0.5, 0.3665], ["Ga", 0.6667, 0.8333, 0.3665], ["Ga", 0.5, 0.0, 0.3665], ["Ga", 0.6667, 0.3333, 0.3665], ["Ga", 0.8333, 0.6667, 0.3665], ["Ga", 0.8333, 0.1667, 0.3665], ["N", 0.1667, 0.6667, 0.3532], ["N", 0.3333, 1.0, 0.3532], ["N", 0.1667, 0.1667, 0.3532], ["N", 0.3333, 0.5, 0.3532], ["N", 0.5, 0.8333, 0.3532], ["N", 0.5, 0.3333, 0.3532], ["N", 0.6667, 0.6667, 0.3532], ["N", 0.8333, 1.0, 0.3532], ["N", 0.6667, 0.1667, 0.3532], ["N", 0.8333, 0.5, 0.3532], ["N", 0.0, 0.8333, 0.3532], ["N", 1.0, 0.3333, 0.3532], ["H", 0.3333, 1.0, 0.3321], ["H", 0.1667, 0.1667, 0.3321], ["H", 0.3333, 0.5, 0.3321], ["H", 0.5, 0.8333, 0.3321], ["H", 0.6667, 0.6667, 0.3321], ["H", 0.6667, 0.1667, 0.3321], ["H", 0.8333, 0.5, 0.3321], ["H", 0.0, 0.8333, 0.3321], ["H", 1.0, 0.3333, 0.3321], ["Ga", 0.9983, 0.4988, 0.0021], ["Ga", 0.1624, 0.8335, 0.0003], ["Ga", 0.9978, 0.9962, 0.0006], ["Ga", 0.1675, 0.3303, 0.0002], ["Ga", 0.3321, 0.6658, 0.0029], ["Ga", 0.3357, 0.1695, 0.9995], ["Ga", 0.5007, 0.5051, 0.9994], ["Ga", 0.6672, 0.8349, 0.001], ["Ga", 0.4957, 0.9949, 0.9981], ["Ga", 0.6659, 0.3323, 0.0004], ["Ga", 0.8276, 0.6644, 0.9997], ["Ga", 0.8352, 0.1656, 0.9995], ["N", 0.1636, 0.668, 0.0139], ["N", 0.3321, 0.999, 0.0123], ["N", 0.1673, 0.1625, 0.0134], ["N", 0.3315, 0.4991, 0.0137], ["N", 0.499, 0.8355, 0.0136], ["N", 0.5015, 0.3366, 0.0128], ["N", 0.6654, 0.6681, 0.0148], ["N", 0.8345, 0.0021, 0.0136], ["N", 0.6628, 0.1621, 0.0121], ["N", 0.8288, 0.4976, 0.0137], ["N", 0.9971, 0.8285, 0.0136], ["N", 0.0019, 0.332, 0.0137], ["Ga", 0.1659, 0.6671, 0.0543], ["Ga", 0.3336, 1.0, 0.0533], ["Ga", 0.1669, 0.1659, 0.0537], ["Ga", 0.3335, 0.4994, 0.054], ["Ga", 0.5007, 0.8346, 0.054], ["Ga", 0.5005, 0.3344, 0.0535], ["Ga", 0.6666, 0.6667, 0.0541], ["Ga", 0.8336, 0.0005, 0.0538], ["Ga", 0.6661, 0.1656, 0.0532], ["Ga", 0.8322, 0.5, 0.054], ["Ga", 0.9993, 0.8323, 0.0539], ["Ga", 0.0005, 0.3327, 0.0539], ["N", 0.0, 0.5, 0.0672], ["N", 0.1667, 0.8333, 0.0672], ["N", 0.0, 0.0, 0.0672], ["N", 0.1667, 0.3333, 0.0672], ["N", 0.3333, 0.6667, 0.0672], ["N", 0.3333, 0.1667, 0.0672], ["N", 0.5, 0.5, 0.0672], ["N", 0.6667, 0.8333, 0.0672], ["N", 0.5, 0.0, 0.0672], ["N", 0.6667, 0.3333, 0.0672], ["N", 0.8333, 0.6667, 0.0672], ["N", 0.8333, 0.1667, 0.0672], ["Ga", 0.0, 0.5, 0.1077], ["Ga", 0.1667, 0.8333, 0.1077], ["Ga", 0.0, 0.0, 0.1077], ["Ga", 0.1667, 0.3333, 0.1077], ["Ga", 0.3333, 0.6667, 0.1077], ["Ga", 0.3333, 0.1667, 0.1077], ["Ga", 0.5, 0.5, 0.1077], ["Ga", 0.6667, 0.8333, 0.1077], ["Ga", 0.5, 0.0, 0.1077], ["Ga", 0.6667, 0.3333, 0.1077], ["Ga", 0.8333, 0.6667, 0.1077], ["Ga", 0.8333, 0.1667, 0.1077], ["N", 0.1667, 0.6667, 0.121], ["N", 0.3333, 1.0, 0.121], ["N", 0.1667, 0.1667, 0.121], ["N", 0.3333, 0.5, 0.121], ["N", 0.5, 0.8333, 0.121], ["N", 0.5, 0.3333, 0.121], ["N", 0.6667, 0.6667, 0.121], ["N", 0.8333, 1.0, 0.121], ["N", 0.6667, 0.1667, 0.121], ["N", 0.8333, 0.5, 0.121], ["N", 0.0, 0.8333, 0.121], ["N", 1.0, 0.3333, 0.121], ["Ga", 0.1667, 0.6667, 0.1616], ["Ga", 0.3333, 1.0, 0.1616], ["Ga", 0.1667, 0.1667, 0.1616], ["Ga", 0.3333, 0.5, 0.1616], ["Ga", 0.5, 0.8333, 0.1616], ["Ga", 0.5, 0.3333, 0.1616], ["Ga", 0.6667, 0.6667, 0.1616], ["Ga", 0.8333, 1.0, 0.1616], ["Ga", 0.6667, 0.1667, 0.1616], ["Ga", 0.8333, 0.5, 0.1616], ["Ga", 0.0, 0.8333, 0.1616], ["Ga", 1.0, 0.3333, 0.1616], ["N", 0.0, 0.5, 0.1749], ["N", 0.1667, 0.8333, 0.1749], ["N", 0.0, 0.0, 0.1749], ["N", 0.1667, 0.3333, 0.1749], ["N", 0.3333, 0.6667, 0.1749], ["N", 0.3333, 0.1667, 0.1749], ["N", 0.5, 0.5, 0.1749], ["N", 0.6667, 0.8333, 0.1749], ["N", 0.5, 0.0, 0.1749], ["N", 0.6667, 0.3333, 0.1749], ["N", 0.8333, 0.6667, 0.1749], ["N", 0.8333, 0.1667, 0.1749], ["Ga", 0.0, 0.5, 0.2155], ["Ga", 0.1667, 0.8333, 0.2155], ["Ga", 0.0, 0.0, 0.2155], ["Ga", 0.1667, 0.3333, 0.2155], ["Ga", 0.3333, 0.6667, 0.2155], ["Ga", 0.3333, 0.1667, 0.2155], ["Ga", 0.5, 0.5, 0.2155], ["Ga", 0.6667, 0.8333, 0.2155], ["Ga", 0.5, 0.0, 0.2155], ["Ga", 0.6667, 0.3333, 0.2155], ["Ga", 0.8333, 0.6667, 0.2155], ["Ga", 0.8333, 0.1667, 0.2155], ["N", 0.1667, 0.6667, 0.2288], ["N", 0.3333, 1.0, 0.2288], ["N", 0.1667, 0.1667, 0.2288], ["N", 0.3333, 0.5, 0.2288], ["N", 0.5, 0.8333, 0.2288], ["N", 0.5, 0.3333, 0.2288], ["N", 0.6667, 0.6667, 0.2288], ["N", 0.8333, 1.0, 0.2288], ["N", 0.6667, 0.1667, 0.2288], ["N", 0.8333, 0.5, 0.2288], ["N", 0.0, 0.8333, 0.2288], ["N", 1.0, 0.3333, 0.2288], ["H", 0.3333, 1.0, 0.2499], ["H", 0.1667, 0.1667, 0.2499], ["H", 0.3333, 0.5, 0.2499], ["H", 0.5, 0.8333, 0.2499], ["H", 0.6667, 0.6667, 0.2499], ["H", 0.6667, 0.1667, 0.2499], ["H", 0.8333, 0.5, 0.2499], ["H", 0.0, 0.8333, 0.2499], ["H", 1.0, 0.3333, 0.2499], ["O", 0.8196, 0.2831, 0.7677], ["O", 0.3676, 0.6782, 0.6198], ["Ge", 0.5132, 0.9241, 0.7937], ["Ge", 0.699, 0.9886, 0.7245], ["O", 0.9799, 0.9667, 0.9635], ["O", 0.8794, 0.1627, 0.617], ["O", 0.673, 0.3006, 0.9595], ["O", 0.104, 0.614, 0.821], ["O", 0.5286, 0.1229, 0.6655], ["Ge", 0.8558, 0.3384, 0.949], ["O", 0.253, 0.1827, 0.7662], ["O", 0.1653, 0.0887, 0.9217], ["O", 0.7037, 0.4903, 0.8961], ["O", 0.0418, 0.2948, 0.6725], ["O", 0.5767, 0.5311, 0.758], ["Ti", 0.3355, 0.3472, 0.8308], ["O", 0.2062, 0.1654, 0.8233], ["O", 0.506, 0.5627, 0.6871], ["Ti", 0.5232, 0.3508, 0.8931], ["O", 0.0644, 0.4973, 0.87], ["Ti", 0.2328, 0.2784, 0.9301], ["O", 0.1617, 0.8898, 0.6209], ["Ti", 0.6492, 0.4433, 0.7897], ["O", 0.1968, 0.3143, 0.9636], ["O", 0.6583, 0.8306, 0.9636], ["O", 0.4688, 0.4509, 0.62], ["Ti", 0.6946, 0.1869, 0.6807], ["O", 0.806, 0.9418, 0.7054], ["O", 0.4423, 0.3475, 0.8596], ["O", 0.969, 0.4778, 0.6202], ["O", 0.483, 0.0061, 0.7654], ["O", 0.4061, 0.3293, 0.7197], ["O", 0.1892, 0.6512, 0.9167], ["Ti", 0.9284, 0.7994, 0.6446], ["O", 0.417, 0.2961, 0.671], ["Ti", 0.7955, 0.9193, 0.7825], ["O", 0.7719, 0.0787, 0.6642], ["Ti", 0.3832, 0.9477, 0.6948], ["Ti", 0.3893, 0.3678, 0.7578], ["O", 0.4126, 0.3741, 0.916], ["Ge", 0.0662, 0.9283, 0.9388], ["O", 0.9694, 0.0218, 0.6585], ["Ti", 0.8296, 0.3471, 0.7324], ["O", 0.26, 0.0161, 0.6728], ["O", 0.6639, 0.3524, 0.6189], ["O", 0.9057, 0.3801, 0.9146], ["Ge", 0.3266, 0.9949, 0.6389], ["O", 0.6511, 0.8911, 0.6192], ["Ge", 0.297, 0.1702, 0.6956], ["O", 0.3492, 0.0726, 0.7197], ["O", 0.5459, 0.8096, 0.6686], ["O", 0.1561, 0.3661, 0.9098], ["Ge", 0.8112, 0.6573, 0.7425], ["O", 0.6904, 0.7165, 0.9146], ["O", 0.8356, 0.3494, 0.6618], ["Ge", 0.0849, 0.4731, 0.9045], ["Ge", 0.4722, 0.8302, 0.6376], ["Ge", 0.0912, 0.464, 0.8361], ["O", 0.6865, 0.3221, 0.7092], ["Ti", 0.1066, 0.6827, 0.7337], ["O", 0.5414, 0.7828, 0.7853], ["Ti", 0.3871, 0.0966, 0.7586], ["O", 0.7928, 0.8652, 0.8186], ["O", 0.5692, 0.0144, 0.7079], ["O", 0.9828, 0.7932, 0.9152], ["O", 0.13, 0.1416, 0.7035], ["O", 0.6807, 0.3245, 0.8106], ["Ge", 0.8208, 0.998, 0.6366], ["Ti", 0.8141, 0.682, 0.8972], ["Ti", 0.9941, 0.3309, 0.6388], ["O", 0.7997, 0.6608, 0.9625], ["O", 0.3616, 0.8521, 0.814], ["Ti", 0.5199, 0.6651, 0.7562], ["O", 0.7272, 0.623, 0.7103], ["O", 0.5697, 0.7791, 0.7255], ["O", 0.5086, 0.5371, 0.9622], ["O", 0.3434, 0.857, 0.6591], ["O", 0.7686, 0.7743, 0.6597], ["Ti", 0.8365, 0.5014, 0.6445], ["O", 0.9423, 0.3171, 0.8231], ["O", 0.2665, 0.7937, 0.7133], ["O", 0.3774, 0.1652, 0.6214], ["O", 0.1693, 0.6991, 0.7687], ["O", 0.7905, 0.5051, 0.7594], ["O", 0.9795, 0.0362, 0.7805], ["O", 0.1661, 0.8526, 0.9586], ["O", 0.668, 0.0471, 0.8103], ["Ti", 0.5709, 0.4505, 0.6963], ["O", 0.4659, 0.9929, 0.9564], ["Ti", 0.7802, 0.2391, 0.8034], ["O", 0.4506, 0.4046, 0.8009], ["Ge", 0.6615, 0.6852, 0.9506], ["O", 0.658, 0.458, 0.6617], ["O", 0.9762, 0.4928, 0.9648], ["Ti", 0.6415, 0.7476, 0.6882], ["O", 0.3164, 0.7017, 0.9659], ["O", 0.8464, 0.1878, 0.9616], ["O", 0.8966, 0.9147, 0.6137], ["O", 0.9452, 0.6657, 0.664], ["O", 0.145, 0.3686, 0.6196], ["Ge", 0.5019, 0.164, 0.9452], ["Ti", 0.9679, 0.1231, 0.689], ["O", 0.5151, 0.2746, 0.7656], ["Ti", 0.1384, 0.0504, 0.794], ["O", 0.5131, 0.1887, 0.9098], ["Ge", 0.5125, 0.3406, 0.6373], ["O", 0.9921, 0.7554, 0.7357], ["O", 0.8504, 0.6533, 0.6183], ["O", 0.8291, 0.1866, 0.7143], ["O", 0.7512, 0.5967, 0.8105], ["O", 0.4605, 0.9717, 0.6179], ["O", 0.0365, 0.8398, 0.8123], ["O", 0.9962, 0.4999, 0.7242], ["O", 0.7702, 0.7728, 0.7609], ["O", 0.346, 0.5098, 0.7556], ["Ge", 0.8623, 0.7582, 0.8262], ["O", 0.3755, 0.1881, 0.9618], ["Ti", 0.1801, 0.7766, 0.8021], ["Ti", 0.2811, 0.789, 0.9417], ["O", 0.2453, 0.9687, 0.7832], ["O", 0.7312, 0.0103, 0.7596], ["O", 0.2366, 0.4406, 0.8338], ["O", 0.8554, 0.7376, 0.8619]]}, "structure_after_r2scan": {"lattice_angstrom": [[9.567, 5.524, 0.0], [-9.567, 5.524, 0.0], [0.0, 0.0, 48.208]], "sites_fractional": [["Ga", 0.9991, 0.5005, 0.5819], ["Ga", 0.1657, 0.8376, 0.5831], ["Ga", 0.9925, 0.993, 0.5806], ["Ga", 0.1676, 0.3386, 0.5828], ["Ga", 0.3375, 0.6672, 0.5828], ["Ga", 0.3372, 0.1668, 0.5828], ["Ga", 0.4969, 0.495, 0.5837], ["Ga", 0.6676, 0.8382, 0.582], ["Ga", 0.4991, 0.9988, 0.5801], ["Ga", 0.6678, 0.3347, 0.5811], ["Ga", 0.833, 0.6664, 0.5809], ["Ga", 0.8388, 0.1676, 0.5797], ["N", 0.1685, 0.6698, 0.5707], ["N", 0.3323, 0.0006, 0.5683], ["N", 0.1658, 0.1656, 0.5715], ["N", 0.335, 0.5003, 0.5688], ["N", 0.5009, 0.8339, 0.5677], ["N", 0.4995, 0.3312, 0.5681], ["N", 0.6638, 0.667, 0.5705], ["N", 0.8314, 0.0, 0.5666], ["N", 0.6689, 0.1668, 0.5693], ["N", 0.8335, 0.5001, 0.5678], ["N", 0.0005, 0.8314, 0.5677], ["N", 0.0016, 0.3366, 0.5676], ["Ga", 0.1673, 0.6675, 0.5291], ["Ga", 0.3326, 0.0001, 0.5281], ["Ga", 0.167, 0.167, 0.5292], ["Ga", 0.3339, 0.5002, 0.5286], ["Ga", 0.5001, 0.833, 0.5279], ["Ga", 0.4997, 0.3332, 0.5282], ["Ga", 0.6656, 0.6665, 0.529], ["Ga", 0.8325, 0.9995, 0.5272], ["Ga", 0.667, 0.1669, 0.5282], ["Ga", 0.8336, 0.5, 0.5279], ["Ga", 0.0005, 0.8328, 0.5278], ["Ga", 0.0007, 0.3343, 0.5278], ["N", 0.0, 0.5, 0.5149], ["N", 0.1667, 0.8333, 0.5149], ["N", 0.0, 0.0, 0.5149], ["N", 0.1667, 0.3333, 0.5149], ["N", 0.3333, 0.6667, 0.5149], ["N", 0.3333, 0.1667, 0.5149], ["N", 0.5, 0.5, 0.5149], ["N", 0.6667, 0.8333, 0.5149], ["N", 0.5, 0.0, 0.5149], ["N", 0.6667, 0.3333, 0.5149], ["N", 0.8333, 0.6667, 0.5149], ["N", 0.8333, 0.1667, 0.5149], ["Ga", 0.0, 0.5, 0.4743], ["Ga", 0.1667, 0.8333, 0.4743], ["Ga", 0.0, 0.0, 0.4743], ["Ga", 0.1667, 0.3333, 0.4743], ["Ga", 0.3333, 0.6667, 0.4743], ["Ga", 0.3333, 0.1667, 0.4743], ["Ga", 0.5, 0.5, 0.4743], ["Ga", 0.6667, 0.8333, 0.4743], ["Ga", 0.5, 0.0, 0.4743], ["Ga", 0.6667, 0.3333, 0.4743], ["Ga", 0.8333, 0.6667, 0.4743], ["Ga", 0.8333, 0.1667, 0.4743], ["N", 0.1667, 0.6667, 0.461], ["N", 0.3333, 1.0, 0.461], ["N", 0.1667, 0.1667, 0.461], ["N", 0.3333, 0.5, 0.461], ["N", 0.5, 0.8333, 0.461], ["N", 0.5, 0.3333, 0.461], ["N", 0.6667, 0.6667, 0.461], ["N", 0.8333, 1.0, 0.461], ["N", 0.6667, 0.1667, 0.461], ["N", 0.8333, 0.5, 0.461], ["N", 0.0, 0.8333, 0.461], ["N", 1.0, 0.3333, 0.461], ["Ga", 0.1667, 0.6667, 0.4204], ["Ga", 0.3333, 1.0, 0.4204], ["Ga", 0.1667, 0.1667, 0.4204], ["Ga", 0.3333, 0.5, 0.4204], ["Ga", 0.5, 0.8333, 0.4204], ["Ga", 0.5, 0.3333, 0.4204], ["Ga", 0.6667, 0.6667, 0.4204], ["Ga", 0.8333, 1.0, 0.4204], ["Ga", 0.6667, 0.1667, 0.4204], ["Ga", 0.8333, 0.5, 0.4204], ["Ga", 0.0, 0.8333, 0.4204], ["Ga", 1.0, 0.3333, 0.4204], ["N", 0.0, 0.5, 0.4071], ["N", 0.1667, 0.8333, 0.4071], ["N", 0.0, 0.0, 0.4071], ["N", 0.1667, 0.3333, 0.4071], ["N", 0.3333, 0.6667, 0.4071], ["N", 0.3333, 0.1667, 0.4071], ["N", 0.5, 0.5, 0.4071], ["N", 0.6667, 0.8333, 0.4071], ["N", 0.5, 0.0, 0.4071], ["N", 0.6667, 0.3333, 0.4071], ["N", 0.8333, 0.6667, 0.4071], ["N", 0.8333, 0.1667, 0.4071], ["Ga", 0.0, 0.5, 0.3665], ["Ga", 0.1667, 0.8333, 0.3665], ["Ga", 0.0, 0.0, 0.3665], ["Ga", 0.1667, 0.3333, 0.3665], ["Ga", 0.3333, 0.6667, 0.3665], ["Ga", 0.3333, 0.1667, 0.3665], ["Ga", 0.5, 0.5, 0.3665], ["Ga", 0.6667, 0.8333, 0.3665], ["Ga", 0.5, 0.0, 0.3665], ["Ga", 0.6667, 0.3333, 0.3665], ["Ga", 0.8333, 0.6667, 0.3665], ["Ga", 0.8333, 0.1667, 0.3665], ["N", 0.1667, 0.6667, 0.3532], ["N", 0.3333, 1.0, 0.3532], ["N", 0.1667, 0.1667, 0.3532], ["N", 0.3333, 0.5, 0.3532], ["N", 0.5, 0.8333, 0.3532], ["N", 0.5, 0.3333, 0.3532], ["N", 0.6667, 0.6667, 0.3532], ["N", 0.8333, 1.0, 0.3532], ["N", 0.6667, 0.1667, 0.3532], ["N", 0.8333, 0.5, 0.3532], ["N", 0.0, 0.8333, 0.3532], ["N", 1.0, 0.3333, 0.3532], ["H", 0.3333, 1.0, 0.3321], ["H", 0.1667, 0.1667, 0.3321], ["H", 0.3333, 0.5, 0.3321], ["H", 0.5, 0.8333, 0.3321], ["H", 0.6667, 0.6667, 0.3321], ["H", 0.6667, 0.1667, 0.3321], ["H", 0.8333, 0.5, 0.3321], ["H", 0.0, 0.8333, 0.3321], ["H", 1.0, 0.3333, 0.3321], ["Ga", 0.0002, 0.4999, 0.0019], ["Ga", 0.1643, 0.8347, 0.0003], ["Ga", 0.9989, 0.9965, 0.0004], ["Ga", 0.169, 0.3302, 0.0002], ["Ga", 0.3335, 0.6665, 0.003], ["Ga", 0.3372, 0.1701, 0.9996], ["Ga", 0.5018, 0.5053, 0.9992], ["Ga", 0.6682, 0.8351, 0.0004], ["Ga", 0.4972, 0.9958, 0.9986], ["Ga", 0.668, 0.3337, 0.0004], ["Ga", 0.8291, 0.6647, 0.9996], ["Ga", 0.836, 0.1665, 0.9995], ["N", 0.1655, 0.6692, 0.0137], ["N", 0.3335, 0.9997, 0.0125], ["N", 0.1683, 0.1624, 0.0134], ["N", 0.3329, 0.4996, 0.0136], ["N", 0.5008, 0.8358, 0.0135], ["N", 0.5032, 0.3375, 0.0128], ["N", 0.6667, 0.6687, 0.0145], ["N", 0.8354, 0.0022, 0.0133], ["N", 0.6641, 0.1633, 0.0123], ["N", 0.8311, 0.4987, 0.0136], ["N", 0.9983, 0.829, 0.0135], ["N", 0.0036, 0.3329, 0.0136], ["Ga", 0.1661, 0.6674, 0.0542], ["Ga", 0.3336, 0.0001, 0.0534], ["Ga", 0.1669, 0.1658, 0.0537], ["Ga", 0.3336, 0.4994, 0.054], ["Ga", 0.5011, 0.8347, 0.054], ["Ga", 0.5007, 0.3346, 0.0535], ["Ga", 0.6667, 0.6668, 0.054], ["Ga", 0.8337, 0.0004, 0.0537], ["Ga", 0.6662, 0.1658, 0.0533], ["Ga", 0.8324, 0.5002, 0.0539], ["Ga", 0.9994, 0.8323, 0.0538], ["Ga", 0.0007, 0.3328, 0.0538], ["N", 0.0, 0.5, 0.0672], ["N", 0.1667, 0.8333, 0.0672], ["N", 0.0, 0.0, 0.0672], ["N", 0.1667, 0.3333, 0.0672], ["N", 0.3333, 0.6667, 0.0672], ["N", 0.3333, 0.1667, 0.0672], ["N", 0.5, 0.5, 0.0672], ["N", 0.6667, 0.8333, 0.0672], ["N", 0.5, 0.0, 0.0672], ["N", 0.6667, 0.3333, 0.0672], ["N", 0.8333, 0.6667, 0.0672], ["N", 0.8333, 0.1667, 0.0672], ["Ga", 0.0, 0.5, 0.1077], ["Ga", 0.1667, 0.8333, 0.1077], ["Ga", 0.0, 0.0, 0.1077], ["Ga", 0.1667, 0.3333, 0.1077], ["Ga", 0.3333, 0.6667, 0.1077], ["Ga", 0.3333, 0.1667, 0.1077], ["Ga", 0.5, 0.5, 0.1077], ["Ga", 0.6667, 0.8333, 0.1077], ["Ga", 0.5, 0.0, 0.1077], ["Ga", 0.6667, 0.3333, 0.1077], ["Ga", 0.8333, 0.6667, 0.1077], ["Ga", 0.8333, 0.1667, 0.1077], ["N", 0.1667, 0.6667, 0.121], ["N", 0.3333, 1.0, 0.121], ["N", 0.1667, 0.1667, 0.121], ["N", 0.3333, 0.5, 0.121], ["N", 0.5, 0.8333, 0.121], ["N", 0.5, 0.3333, 0.121], ["N", 0.6667, 0.6667, 0.121], ["N", 0.8333, 1.0, 0.121], ["N", 0.6667, 0.1667, 0.121], ["N", 0.8333, 0.5, 0.121], ["N", 0.0, 0.8333, 0.121], ["N", 1.0, 0.3333, 0.121], ["Ga", 0.1667, 0.6667, 0.1616], ["Ga", 0.3333, 1.0, 0.1616], ["Ga", 0.1667, 0.1667, 0.1616], ["Ga", 0.3333, 0.5, 0.1616], ["Ga", 0.5, 0.8333, 0.1616], ["Ga", 0.5, 0.3333, 0.1616], ["Ga", 0.6667, 0.6667, 0.1616], ["Ga", 0.8333, 1.0, 0.1616], ["Ga", 0.6667, 0.1667, 0.1616], ["Ga", 0.8333, 0.5, 0.1616], ["Ga", 0.0, 0.8333, 0.1616], ["Ga", 1.0, 0.3333, 0.1616], ["N", 0.0, 0.5, 0.1749], ["N", 0.1667, 0.8333, 0.1749], ["N", 0.0, 0.0, 0.1749], ["N", 0.1667, 0.3333, 0.1749], ["N", 0.3333, 0.6667, 0.1749], ["N", 0.3333, 0.1667, 0.1749], ["N", 0.5, 0.5, 0.1749], ["N", 0.6667, 0.8333, 0.1749], ["N", 0.5, 0.0, 0.1749], ["N", 0.6667, 0.3333, 0.1749], ["N", 0.8333, 0.6667, 0.1749], ["N", 0.8333, 0.1667, 0.1749], ["Ga", 0.0, 0.5, 0.2155], ["Ga", 0.1667, 0.8333, 0.2155], ["Ga", 0.0, 0.0, 0.2155], ["Ga", 0.1667, 0.3333, 0.2155], ["Ga", 0.3333, 0.6667, 0.2155], ["Ga", 0.3333, 0.1667, 0.2155], ["Ga", 0.5, 0.5, 0.2155], ["Ga", 0.6667, 0.8333, 0.2155], ["Ga", 0.5, 0.0, 0.2155], ["Ga", 0.6667, 0.3333, 0.2155], ["Ga", 0.8333, 0.6667, 0.2155], ["Ga", 0.8333, 0.1667, 0.2155], ["N", 0.1667, 0.6667, 0.2288], ["N", 0.3333, 1.0, 0.2288], ["N", 0.1667, 0.1667, 0.2288], ["N", 0.3333, 0.5, 0.2288], ["N", 0.5, 0.8333, 0.2288], ["N", 0.5, 0.3333, 0.2288], ["N", 0.6667, 0.6667, 0.2288], ["N", 0.8333, 1.0, 0.2288], ["N", 0.6667, 0.1667, 0.2288], ["N", 0.8333, 0.5, 0.2288], ["N", 0.0, 0.8333, 0.2288], ["N", 1.0, 0.3333, 0.2288], ["H", 0.3333, 1.0, 0.2499], ["H", 0.1667, 0.1667, 0.2499], ["H", 0.3333, 0.5, 0.2499], ["H", 0.5, 0.8333, 0.2499], ["H", 0.6667, 0.6667, 0.2499], ["H", 0.6667, 0.1667, 0.2499], ["H", 0.8333, 0.5, 0.2499], ["H", 0.0, 0.8333, 0.2499], ["H", 1.0, 0.3333, 0.2499], ["O", 0.8429, 0.2786, 0.7695], ["O", 0.3756, 0.6782, 0.6197], ["Ge", 0.5329, 0.9169, 0.7947], ["Ge", 0.7192, 0.992, 0.726], ["O", 0.9835, 0.9659, 0.9633], ["O", 0.8873, 0.1619, 0.6171], ["O", 0.6774, 0.3027, 0.9595], ["O", 0.1233, 0.5988, 0.8197], ["O", 0.5458, 0.1203, 0.6681], ["Ge", 0.8601, 0.339, 0.9487], ["O", 0.2783, 0.1755, 0.7669], ["O", 0.1734, 0.0883, 0.9218], ["O", 0.7175, 0.4844, 0.8985], ["O", 0.053, 0.2896, 0.6723], ["O", 0.5956, 0.5205, 0.7572], ["Ti", 0.3557, 0.3378, 0.8312], ["O", 0.2269, 0.1565, 0.8239], ["O", 0.5142, 0.5621, 0.6885], ["Ti", 0.5368, 0.3453, 0.8942], ["O", 0.0842, 0.496, 0.87], ["Ti", 0.2442, 0.278, 0.9307], ["O", 0.1624, 0.8846, 0.6209], ["Ti", 0.6677, 0.4336, 0.79], ["O", 0.2028, 0.311, 0.9639], ["O", 0.6621, 0.8288, 0.9629], ["O", 0.4743, 0.448, 0.6203], ["Ti", 0.7131, 0.1894, 0.6827], ["O", 0.816, 0.9366, 0.7055], ["O", 0.4615, 0.3386, 0.8598], ["O", 0.9712, 0.474, 0.62], ["O", 0.5037, 0.9969, 0.7659], ["O", 0.4194, 0.3246, 0.7201], ["O", 0.1928, 0.6499, 0.9168], ["Ti", 0.9311, 0.7974, 0.6449], ["O", 0.426, 0.2937, 0.6714], ["Ti", 0.8216, 0.9116, 0.782], ["O", 0.7884, 0.0792, 0.6652], ["Ti", 0.4038, 0.9488, 0.6945], ["Ti", 0.4097, 0.3637, 0.7585], ["O", 0.425, 0.3706, 0.9162], ["Ge", 0.072, 0.9283, 0.939], ["O", 0.9782, 0.0147, 0.6585], ["Ti", 0.8505, 0.3501, 0.7347], ["O", 0.2734, 0.0146, 0.6732], ["O", 0.6686, 0.3484, 0.6192], ["O", 0.9147, 0.376, 0.9143], ["Ge", 0.3257, 0.9877, 0.6387], ["O", 0.6571, 0.8925, 0.6198], ["Ge", 0.3097, 0.1656, 0.6963], ["O", 0.367, 0.0698, 0.7198], ["O", 0.5498, 0.8088, 0.6695], ["O", 0.1689, 0.3662, 0.9103], ["Ge", 0.8279, 0.6477, 0.7417], ["O", 0.6938, 0.71, 0.9139], ["O", 0.848, 0.3504, 0.6622], ["Ge", 0.0947, 0.4706, 0.9049], ["Ge", 0.4787, 0.8298, 0.6379], ["Ge", 0.111, 0.4536, 0.8368], ["O", 0.7087, 0.3189, 0.7108], ["Ti", 0.1276, 0.6802, 0.7333], ["O", 0.5667, 0.7791, 0.7864], ["Ti", 0.4087, 0.0897, 0.7588], ["O", 0.8195, 0.8623, 0.8184], ["O", 0.586, 0.0123, 0.7097], ["O", 0.9898, 0.793, 0.9153], ["O", 0.1423, 0.1369, 0.7036], ["O", 0.7032, 0.3219, 0.8119], ["Ge", 0.8295, 0.9981, 0.6368], ["Ti", 0.8212, 0.6761, 0.8979], ["Ti", 0.0017, 0.3296, 0.6394], ["O", 0.8016, 0.6577, 0.9622], ["O", 0.3798, 0.8397, 0.8145], ["Ti", 0.5439, 0.6615, 0.7572], ["O", 0.7416, 0.6179, 0.71], ["O", 0.5836, 0.7747, 0.7271], ["O", 0.51, 0.5353, 0.9619], ["O", 0.3493, 0.8545, 0.6589], ["O", 0.7698, 0.7687, 0.6599], ["Ti", 0.8434, 0.4996, 0.6445], ["O", 0.962, 0.3037, 0.8249], ["O", 0.2851, 0.7928, 0.713], ["O", 0.3812, 0.1614, 0.6218], ["O", 0.1909, 0.6968, 0.7682], ["O", 0.8101, 0.4959, 0.7585], ["O", 0.0055, 0.0186, 0.7782], ["O", 0.1706, 0.8517, 0.9587], ["O", 0.6814, 0.0442, 0.812], ["Ti", 0.5801, 0.4507, 0.6967], ["O", 0.47, 0.9921, 0.9576], ["Ti", 0.8001, 0.2334, 0.805], ["O", 0.4737, 0.397, 0.8013], ["Ge", 0.6637, 0.6821, 0.9502], ["O", 0.6651, 0.4561, 0.662], ["O", 0.981, 0.4937, 0.9644], ["Ti", 0.6485, 0.7487, 0.6888], ["O", 0.3205, 0.6989, 0.9656], ["O", 0.8472, 0.1875, 0.9617], ["O", 0.8996, 0.9119, 0.6136], ["O", 0.9524, 0.6651, 0.6637], ["O", 0.1507, 0.3699, 0.6194], ["Ge", 0.5067, 0.1621, 0.946], ["Ti", 0.9798, 0.1193, 0.6891], ["O", 0.539, 0.2669, 0.7658], ["Ti", 0.1635, 0.0418, 0.7942], ["O", 0.5203, 0.1817, 0.9105], ["Ge", 0.5179, 0.3375, 0.6377], ["O", 0.0086, 0.7484, 0.7352], ["O", 0.8532, 0.6509, 0.6184], ["O", 0.8478, 0.1835, 0.7157], ["O", 0.7747, 0.5935, 0.8092], ["O", 0.4643, 0.9714, 0.6181], ["O", 0.0591, 0.8303, 0.8136], ["O", 0.0182, 0.4957, 0.7245], ["O", 0.7836, 0.7602, 0.7605], ["O", 0.3681, 0.5053, 0.7574], ["Ge", 0.8835, 0.7506, 0.8265], ["O", 0.3799, 0.1878, 0.9619], ["Ti", 0.1989, 0.7658, 0.8024], ["Ti", 0.2852, 0.7873, 0.9418], ["O", 0.269, 0.9609, 0.784], ["O", 0.7564, 0.0066, 0.761], ["O", 0.2571, 0.4311, 0.8346], ["O", 0.8637, 0.7232, 0.862]]}, "definitions": "The barrier for holes is the channel's valence edge less the insulator's, and that for electrons is the insulator's conduction edge less the channel's. By our own rule, the glass's valence edge passes over one filled level for every 20 anions, which in oxides usually puts it 0.2 to 0.7 eV under the highest, and with nitrogen can put it further. Its conduction edge passes over up to as many empty levels that are spread over fewer than ten atoms.", "run_times": ["r²SCAN and HSE06 on the channel's crystal (4 atoms): 11 s on 16 vCPUs (Intel Xeon).", "melt, quench and vibrations of the glass with PET-MAD, 6 runs (105 atoms): 1,888 to 2,292 s each on 4 vCPUs (AMD EPYC).", "r²SCAN relaxation of the glass in the DFT code, 6 runs (105 atoms): 163 to 594 s each on 16 vCPUs (AMD EPYC, Intel Xeon).", "levels of the glass in the DFT code, once with HSE06 and twice with dielectric-dependent PBE0, 6 runs (105 atoms): 386 to 1,176 s each on 16 vCPUs (AMD EPYC, Intel Xeon).", "melt and quench of the insulator on the channel with PET-MAD, 10 runs (291 atoms): 1,417 to 1,939 s each on 16 vCPUs (AMD EPYC).", "r²SCAN relaxation of the stack in the DFT code, 10 runs (381 atoms): 364 to 1,526 s each on 16 vCPUs (AMD EPYC, Intel Xeon)."]}